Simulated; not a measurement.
{"formula": "ZnTa2O6", "space_group": "Imm2", "property": "electric field gradients and quadrupole couplings", "method": {"name": "r²SCAN", "program": "dft", "known_error": "In our tests on 74 crystals, 83 quadrupole couplings of various elements lay typically 10% from the measured ones, and within 25% four times in five, though small ones can be far off."}, "notes": ["The gradients are for atoms at rest. Vzz is the tensor's principal value of largest size. A coupling is the size of eQVzz/h, for the isotope's tabulated quadrupole moment Q (Stone, IAEA, INDC(NDS)-0833, 2021). A site's number counts its element's sites in the structure's order.", "Spin–orbit coupling is left out, which can move the gradients at and beside Ta. In our tests it moved some heavy elements' by next to nothing, and Bi's in Bi₂Se₃ by over half.", "The remaining notes are on the crystal's structure and ground state.", "In a wide-gap oxide of Ti, V, Nb, Ta, Mo or W, the gap in r²SCAN is typically 0 to 15% below the measured edge of absorption, by our tests."], "values": {"sites": {"Zn": {"Vzz_1e21_V_per_m2": -2.46, "asymmetry": 0.18, "Vzz_axis": "along c (towards a neighbouring O)", "isotope": "67Zn", "quadrupole_coupling_size_MHz": 7.26, "highest_NQR_line_MHz": 2.16}, "Ta": {"Vzz_1e21_V_per_m2": -10.5, "asymmetry": 0.73, "isotope": "181Ta", "quadrupole_coupling_size_MHz": 806, "highest_NQR_line_MHz": 163}, "O1": {"Vzz_1e21_V_per_m2": -5.63, "asymmetry": 0.66, "isotope": "17O", "quadrupole_coupling_size_MHz": 3.48, "highest_NQR_line_MHz": 0.974}, "O2": {"Vzz_1e21_V_per_m2": 1.5, "asymmetry": 0.34, "isotope": "17O", "quadrupole_coupling_size_MHz": 0.928, "highest_NQR_line_MHz": 0.272}, "O3": {"Vzz_1e21_V_per_m2": -3.05, "asymmetry": 0.2, "isotope": "17O", "quadrupole_coupling_size_MHz": 1.89, "highest_NQR_line_MHz": 0.562}}}, "structure": {"cell": {"a": 5.625, "b": 7.483, "c": 5.152}, "sites": [["Zn", "2a", 0, 0, 0], ["Ta", "4d", 0, 0.2562, 0.468], ["O", "2a", 0, 0, 0.6196], ["O", "2b", 0, 0.5, 0.352], ["O", "8e", 0.2277, 0.1842, 0.1815]], "relaxed_in": "r²SCAN", "starting_structure": "a calculated one from the Alexandria database"}, "ground_state": {"method": "r²SCAN", "program": "dft", "energy_above_hull_meV_per_atom": 47, "magnetic_order": "none"}, "notes_on_the_results": {"notes": ["The remaining notes are on the crystal's structure and ground state.", "The crystal lies 47 meV per atom above another structure of this formula, a measured one (COD 2002311) in space group Pbcn."]}, "run_times": {"this_property": ["r²SCAN single point with electric field gradients (9 atoms, 7×7×7 k-mesh): 14 s on 4 vCPUs (AMD EPYC)."]}}